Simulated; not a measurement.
{"formula": "Y3Ni8Zn", "space_group": "R3m", "property": "orbital make-up of the electronic states", "method": {"name": "r²SCAN, with Löwdin's projections of the states", "program": "our DFT code", "known_error": "In our tests on 61 crystals, our DFT code and VASP agreed within 0.05 eV on a centre and 1 point on a share nine times in ten, but another choice of orbitals often changes a share by 10 to 60% of itself, and typically moves a centre by 0.1 eV, or by 0.3 for an early metal's d and 0.7 for a metal's p."}, "notes": ["Our DFT code projects the states on free atoms' orbitals, made orthogonal by Löwdin's method, and our own script averages over energy, so counts and shares are approximate.", "A shell's centre is the mean energy of the middle 80% of its filled states, over all its element's atoms, and its marks are the means around their 10% and 90% points. Its count includes its share of the bonds, so a formally empty shell has one too.", "In our tests against measurement (in arXiv:1505.05245 and arXiv:2007.11150), r²SCAN put the d states of Zn and Cd 1.6 to 3.2 eV too high.", "Energies are from the Fermi level, and states are counted down to −12 eV, or −17 for Y 4d and Zn 3d. A shell may have gaps between its marks, so its centre is a mean and needn't be a level. Weight in a distant band can pull a mark far out, and the centre too.", "Densities of states are of both spins, and are converged to about 5%, except beside narrow peaks and in dips. Those at the Fermi level are averaged over about 0.1 eV, so beside a steep edge they take in its tail.", "The rest of the states lies in shells that aren't named, such as most elements' outer s, or in no orbital, as between the atoms. Most metals' empty p shells aren't projected on, so their neighbours' counts and shares take in part of that weight.", "The d shell of Y is wide enough to take in part of the neighbours' states, so its weight in the filled states and at the Fermi level can be too high."], "values": {"filled_shells": {"Y 4d": {"electrons_per_atom": 2.5, "centre_eV": -2.65, "lower_mark_eV": -4.8, "upper_mark_eV": -0.7}, "Ni 3d": {"electrons_per_atom": 8.9, "centre_eV": -1.86, "lower_mark_eV": -3.2, "upper_mark_eV": -0.7}, "Zn 3d": {"electrons_per_atom": 10.0, "centre_eV": -7.39, "lower_mark_eV": -7.4, "upper_mark_eV": -7.3}}, "states_at_the_fermi_level_per_eV_per_atom": 0.62, "mean_states_per_eV_per_atom_in_ranges_from_the_fermi_level": {"−1.5 to 0 eV": 1.69, "−0.3 to 0 eV": 0.81, "0 to 0.3 eV": 0.54, "0 to 1.5 eV": 0.55}, "shares_at_the_fermi_level_percent": {"Ni 3d": 71, "Y 4d": 12, "the rest": 17}, "states_at_the_fermi_level_per_eV_per_atom_of_its_element": {"Y 4d": 0.29, "Ni 3d": 0.66, "Zn 3d": 0.004}}, "structure": {"cell": {"a": 4.94, "c": 24.292}, "sites": [["Y", "3a", 0, 0, 0], ["Y", "3a", 0, 0, 0.1291], ["Y", "3a", 0, 0, 0.5157], ["Ni", "3a", 0, 0, 0.318], ["Ni", "3a", 0, 0, 0.8185], ["Ni", "9b", 0.1681, 0.8319, 0.4006], ["Ni", "9b", 0.1686, 0.8314, 0.903], ["Zn", "3a", 0, 0, 0.6374]], "relaxed_in": "r²SCAN", "starting_structure": "a calculated one from the Alexandria database"}, "ground_state": {"method": "r²SCAN", "program": "our DFT code", "energy_above_hull_meV_per_atom": 22, "magnetic_order": "none"}, "notes_on_the_results": {"notes": ["Within 1.5 eV of the Fermi level the density of states, per eV and atom and averaged over about 0.1 eV, is highest (3.35) at −1.05 eV. It stays above half of that from −2.73 to −0.68 eV, which reaches beyond those 1.5 eV. Within 1.5 eV of the Fermi level it is lowest (0.42) at +0.90 eV."]}, "run_times": {"this_property": ["Our DFT code, r²SCAN single point with density of states (12 atoms, 9×9×9 k-mesh, 16×16×16 k-mesh for the density of states): 82 s on 16 vCPUs (AMD EPYC)."]}}